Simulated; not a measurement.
{"formula": "LaPt2Ge3", "space_group": "I4/mmm", "property": "electric field gradients and quadrupole couplings", "method": {"name": "r²SCAN", "program": "dft", "known_error": "These runs use's own PAW data, which differ from the ground state's."}, "notes": ["The gradients are for atoms at rest. Vzz is the tensor's principal value of largest size. A coupling is the size of eQVzz/h, for the isotope's tabulated quadrupole moment Q (Stone, IAEA, INDC(NDS)-0833, 2021). A site's number counts its element's sites in the structure's order.", "Spin–orbit coupling is left out, which can move the gradients at and beside Pt. In our tests it moved some heavy elements' by next to nothing, and Bi's in Bi₂Se₃ by over half."], "caution": "Some of these results are doubtful; see the notes after them.", "structure": {"cell": {"a": 4.313, "c": 25.508}, "sites": [["La", "4e", 0, 0, 0.1499], ["Pt", "4d", 0, 0.5, 0.25], ["Pt", "4e", 0, 0, 0.402], ["Ge", "4e", 0, 0, 0.304], ["Ge", "8g", 0, 0.5, 0.0484]], "relaxed_in": "r²SCAN", "starting_structure": "a guess, made by putting other elements into a known structure and scaling its cell"}, "values": {"sites": {"La": {"Vzz_1e21_V_per_m2": 0.61, "asymmetry": 0.0, "isotope": "139La", "quadrupole_coupling_size_MHz": 3.02, "highest_NQR_line_MHz": 0.647}, "Pt1": {"Vzz_1e21_V_per_m2": -7.12, "asymmetry": 0.0, "Vzz_axis": "along c"}, "Pt2": {"Vzz_1e21_V_per_m2": -8.47, "asymmetry": 0.0, "Vzz_axis": "along c (towards a neighbouring Ge)"}, "Ge1": {"Vzz_1e21_V_per_m2": -1.1, "asymmetry": 0.0, "isotope": "73Ge", "quadrupole_coupling_size_MHz": 5.22, "highest_NQR_line_MHz": 0.87}, "Ge2": {"Vzz_1e21_V_per_m2": 11.6, "asymmetry": 0.39, "isotope": "73Ge", "quadrupole_coupling_size_MHz": 55.0, "highest_NQR_line_MHz": 9.06}}}, "ground_state": {"method": "r²SCAN", "program": "dft", "energy_above_hull_meV_per_atom": 75, "magnetic_order": "none"}, "notes_on_the_results": {"notes": ["By Löwdin's projections in the DFT code, Pt1's d orbitals hold 8.98 electrons, and dxy + dx²−y² − (dxz + dyz)/2 − dz² is +0.01, with z along the axis of Vzz; Pt2's d orbitals hold 8.94 electrons, and dxy + dx²−y² − (dxz + dyz)/2 − dz² is −0.10, with z along the axis of Vzz. These counts move charge from anions to cations, so they compare only between sites with like neighbours, and to about 0.03 electron. A positive imbalance makes Vzz more positive, but uneven p orbitals, which aren't counted, often outweigh it.", "The gradient at Pt1 and Pt2 is what is left of large parts that cancel.", "At La, Ge1 and Ge2, a coarser mesh of k-points may change the gradient by up to a quarter, or by 0.04 × 10²¹ V/m² where it is small.", "We haven't compared a gradient at Pt1 and Pt2 with measurement, so the known error doesn't cover it."]}, "run_times": {"this_property": ["r²SCAN single point with electric field gradients (12 atoms, 1,125 k-points): 4.6 min on 4 vCPUs (Intel Xeon).", "r²SCAN single point with electric field gradients on a coarser k-mesh as a check (12 atoms, 400 k-points): 14 s on 4 vCPUs (AMD EPYC).", "r²SCAN single point (12 atoms, 400 k-points): 55 s on 4 vCPUs (Intel Xeon).", "Together these used 23 vCPU-minutes."]}}